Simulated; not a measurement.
{"material": "amorphous SiO₂/largely crystalline HfO₂ with an oxide layer of 75% Mg and 25% Ge", "family": "dipole layers between amorphous silica and largely crystalline hafnia", "design": {"dopant": "Ge", "codopant": "Mg", "share": 75}, "added_cations_1e14_per_cm2": {"Ge": 1.81, "Mg": 5.44}, "method": "Learned potentials made this structure. NEP89 quenched the two films, and PET-MAD relaxed them, and then, with every mass set to 25 u, melted the middle of the stack at 5000 K, held it at 3200 K for 4.5 ps, cooled it to 1400 K in 9 ps and then to 100 K, and relaxed it. r²SCAN at 500 eV (PAW, Γ point, dipole correction) then relaxed it for up to 12 steps, towards 0.12 eV/Å. Atoms tagged 0 stayed where the potentials put them, and those tagged 2 moved as one body. The undoped stacks' and crystalline oxides' values were calculated beforehand in the DFT code, with the same PAW files. A threshold shift is the vacuum step of a blank, which is the same stack with a layer of HfO₂, less this stack's.", "check_against_measurements": "This method missed its check: for six elements, differences between mean shifts were 0.32 V off, where 0.25 was allowed and predicting no change gives 0.44. That supports a large change's direction, and not its size. The other quantities are unchecked. No measured shift was compared for Ge.", "limits": "There is no silicon channel, gate metal or fixed charge, and the layer was put at the interface by hand. The potentials have no explicit long-range electrostatics. PET-MAD's energies favour large dipoles more than r²SCAN's do, so it probably exaggerates differences between layers. The slab's free faces can set its gap. The melt's height is fixed by an assumed volume for each oxide, which the added thickness mostly repeats.", "note": "This is one small glass. Its step scatters from glass to glass by 0.6 to 1.2 V, depending on the layer, so only the mean of many is a prediction. A state's shares are as the DFT code divides it among the atoms, and another division would give other shares.", "zero_of_the_shifts": "The blank only adds HfO₂ to HfO₂, which should shift nothing, yet its vacuum step lies 0.26 ± 0.05 V from that of the stack with no layer, for an unknown cause. So the zero of these shifts is unsure by about that much, and those from the blank were mostly more negative than the measured ones.", "threshold_shift_of_all_cells_V": {"mean": -0.305, "standard_error": 0.086, "cells": 127, "mean_from_the_stack_with_no_layer": -0.042}, "r2SCAN": {"vacuum_step_hafnia_less_silica_eV": -0.189, "slab_gap_eV": 3.744, "highest_filled_state_shares": {"O": 0.95, "Si": 0.0, "Hf": 0.05, "Mg": 0.0, "Ge": 0.0}, "lowest_empty_state_shares": {"O": 0.59, "Si": 0.07, "Hf": 0.13, "Mg": 0.07, "Ge": 0.15}, "threshold_shift_V": -0.809, "largest_force_left_eV_per_angstrom": 0.072, "dopants": {"Ge": {"effective_coordination_number": 4.43, "oxygen_bond_angstrom": 1.825, "share_of_its_oxygens_on_Si": 0.0, "share_of_its_oxygens_on_Hf": 0.75}, "Mg": {"effective_coordination_number": 4.09, "oxygen_bond_angstrom": 2.021, "share_of_its_oxygens_on_Si": 0.38, "share_of_its_oxygens_on_Hf": 0.62}}, "Si_O_Si_bridges": 45, "oxygens_on_one_Si": 6, "O_O_bonds": 0}, "structure_from_the_learned_potentials": {"cell_angstrom": [10.5, 10.5, 29.0], "elements": "O O Si Si Si Si O Si O O O Si O O O O O O O O Si Si Si Si O O O O O O O Si O O O O O O Si O Si O O O Si Si Si Si O O Si Si Si O O O Si O O O O O O Si Si Si O O O O O O Hf O O O Hf O Hf O O Hf Hf O Hf O O O O Hf O Hf Hf O O O O O O O O O O O O O O O O Hf O O Hf Hf O Hf O O O O Hf Hf Hf O Hf Hf Hf Hf O O O O O O Hf O O O O Hf Hf O O Hf O O O Mg Mg Mg O O Mg O Ge Mg O Mg O O Ge O", "tags": "010000111110011101010010010000100010011011011011111011111011000100110000112111222221222122211122112221212111111212222112121212211211222112112121111111111111111111", "positions_angstrom": [[1.488, 1.186, 7.276], [3.549, 1.445, 10.31], [5.208, 3.607, 6.62], [2.001, 6.512, 8.84], [0.108, 1.765, 7.97], [2.524, 10.424, 7.05], [9.98, 2.864, 11.581], [8.441, 8.456, 14.863], [3.076, 3.024, 12.642], [3.953, 0.694, 12.742], [6.84, 2.327, 12.655], [10.142, 4.735, 8.27], [2.964, 9.984, 8.568], [10.01, 8.23, 10.339], [4.615, 9.638, 10.653], [7.735, 7.563, 13.604], [0.076, 7.246, 5.476], [5.775, 7.056, 11.935], [6.92, 10.474, 6.488], [5.039, 6.242, 15.518], [5.449, 0.636, 6.822], [6.545, 5.991, 6.761], [4.78, 5.789, 11.883], [3.738, 6.014, 6.484], [5.057, 3.62, 8.236], [6.591, 3.788, 10.306], [7.717, 6.801, 6.005], [5.443, 2.107, 6.143], [2.614, 6.814, 5.652], [1.752, 9.341, 6.118], [1.936, 7.136, 10.31], [5.653, 4.68, 9.299], [9.348, 0.839, 7.461], [1.266, 7.563, 7.844], [7.638, 8.736, 11.168], [9.539, 5.99, 7.449], [3.376, 6.123, 8.07], [3.436, 8.663, 12.885], [9.527, 4.38, 11.131], [9.103, 8.836, 6.591], [4.471, 9.718, 12.282], [0.455, 1.77, 9.505], [10.342, 3.314, 7.49], [9.737, 7.482, 15.124], [6.865, 3.732, 11.907], [9.23, 7.217, 6.405], [2.907, 1.628, 11.834], [6.819, 8.181, 12.429], [4.592, 5.37, 10.326], [9.195, 4.382, 9.548], [0.006, 1.427, 10.994], [4.172, 0.146, 9.447], [2.547, 7.348, 13.218], [8.238, 4.612, 12.119], [10.352, 5.755, 11.391], [1.056, 7.648, 12.606], [0.522, 7.22, 11.14], [7.96, 9.428, 8.685], [1.369, 1.04, 11.792], [9.376, 0.237, 10.818], [6.523, 4.466, 6.194], [3.907, 4.44, 6.057], [3.986, 0.092, 6.302], [8.763, 9.317, 10.188], [1.427, 7.761, 6.228], [8.323, 10.082, 7.259], [5.582, 4.534, 12.619], [3.364, 6.088, 12.569], [5.176, 6.732, 6.294], [1.083, 5.178, 8.88], [6.45, 5.825, 8.412], [5.37, 0.556, 8.441], [7.348, 1.35, 19.307], [2.345, 5.71, 19.825], [7.483, 4.284, 21.702], [7.905, 6.042, 17.886], [6.715, 9.06, 18.012], [9.026, 5.169, 19.911], [7.484, 8.065, 23.081], [0.488, 6.818, 21.499], [3.984, 4.29, 21.711], [5.734, 5.4, 21.985], [3.982, 8.068, 23.086], [5.36, 7.529, 17.927], [5.734, 0.156, 21.993], [0.484, 4.289, 21.711], [9.233, 1.519, 23.473], [6.159, 2.097, 15.191], [2.232, 1.524, 23.481], [3.983, 2.82, 23.105], [5.734, 1.521, 23.471], [9.382, 6.842, 18.899], [7.553, 3.261, 16.144], [3.22, 6.137, 17.349], [2.234, 9.216, 23.518], [2.233, 3.968, 23.524], [6.024, 4.44, 17.077], [0.412, 6.355, 17.769], [9.23, 3.964, 23.523], [0.486, 9.543, 21.701], [3.976, 1.571, 21.518], [0.85, 4.802, 13.764], [2.232, 6.774, 23.464], [4.034, 1.253, 17.942], [7.482, 1.566, 21.516], [3.609, 3.847, 17.91], [0.116, 3.174, 18.116], [5.914, 2.859, 19.625], [5.594, 5.581, 19.873], [0.382, 2.197, 16.267], [9.252, 0.816, 19.785], [3.972, 6.819, 21.5], [7.159, 4.601, 19.117], [0.485, 8.066, 23.086], [5.736, 9.212, 23.513], [2.234, 0.162, 21.998], [7.484, 9.539, 21.694], [4.607, 9.649, 16.632], [1.394, 4.029, 16.207], [3.982, 9.543, 21.701], [2.8, 10.116, 18.032], [0.483, 2.819, 23.105], [3.908, 2.436, 19.492], [9.235, 6.769, 23.453], [0.573, 1.674, 19.42], [9.234, 5.4, 21.985], [2.233, 5.406, 21.99], [3.965, 6.822, 19.389], [2.027, 3.146, 19.706], [5.737, 3.966, 23.524], [7.055, 0.497, 17.445], [2.257, 0.543, 19.839], [5.732, 6.772, 23.451], [0.485, 1.571, 21.518], [7.483, 2.817, 23.101], [3.774, 3.899, 15.038], [8.422, 8.565, 18.836], [9.232, 9.209, 23.511], [1.567, 2.018, 14.701], [1.655, 4.626, 18.215], [9.235, 0.156, 21.994], [8.085, 4.9, 15.236], [7.482, 6.813, 21.497], [3.928, 7.806, 16.265], [2.468, 7.186, 14.806], [9.064, 2.152, 15.41], [2.13, 8.729, 16.761], [9.586, 5.63, 14.18], [7.755, 1.134, 14.046], [6.924, 6.276, 16.185], [7.975, 2.996, 18.108], [6.056, 10.355, 19.721], [0.905, 7.389, 16.108], [7.383, 8.269, 16.125], [2.028, 3.714, 14.41], [5.352, 0.923, 16.539], [3.278, 8.622, 19.202], [4.917, 2.829, 13.696], [5.925, 9.454, 12.964], [8.578, 9.954, 14.378], [4.342, 4.822, 16.522], [1.01, 0.756, 17.565]]}, "structure_after_r2SCAN": {"cell_angstrom": [10.5, 10.5, 29.0], "elements": "O O Si Si Si Si O Si O O O Si O O O O O O O O Si Si Si Si O O O O O O O Si O O O O O O Si O Si O O O Si Si Si Si O O Si Si Si O O O Si O O O O O O Si Si Si O O O O O O Hf O O O Hf O Hf O O Hf Hf O Hf O O O O Hf O Hf Hf O O O O O O O O O O O O O O O O Hf O O Hf Hf O Hf O O O O Hf Hf Hf O Hf Hf Hf Hf O O O O O O Hf O O O O Hf Hf O O Hf O O O Mg Mg Mg O O Mg O Ge Mg O Mg O O Ge O", "tags": "010000111110011101010010010000100010011011011011111011111011000100110000112111222221222122211122112221212111111212222112121212211211222112112121111111111111111111", "positions_angstrom": [[1.488, 1.186, 7.276], [3.53, 1.442, 10.265], [5.208, 3.607, 6.62], [2.001, 6.512, 8.84], [0.108, 1.765, 7.97], [2.524, 10.424, 7.05], [9.95, 2.88, 11.559], [8.216, 8.4, 14.807], [2.964, 3.036, 12.501], [3.843, 0.686, 12.708], [6.75, 2.355, 12.628], [10.142, 4.735, 8.27], [2.964, 9.984, 8.568], [9.977, 8.288, 10.278], [4.544, 9.616, 10.656], [7.572, 7.501, 13.513], [0.076, 7.246, 5.476], [5.653, 7.104, 11.8], [6.92, 10.474, 6.488], [4.732, 6.232, 15.416], [5.449, 0.636, 6.822], [6.545, 5.991, 6.761], [4.69, 5.81, 11.826], [3.738, 6.014, 6.484], [5.057, 3.62, 8.236], [6.593, 3.826, 10.317], [7.717, 6.801, 6.005], [5.443, 2.107, 6.143], [2.614, 6.814, 5.652], [1.752, 9.341, 6.118], [1.907, 7.173, 10.286], [5.653, 4.68, 9.299], [9.348, 0.839, 7.461], [1.266, 7.563, 7.844], [7.585, 8.757, 11.14], [9.539, 5.99, 7.449], [3.376, 6.123, 8.07], [3.38, 8.646, 12.953], [9.509, 4.403, 11.128], [9.103, 8.836, 6.591], [4.372, 9.712, 12.285], [0.421, 1.763, 9.503], [10.342, 3.314, 7.49], [9.486, 7.405, 15.071], [6.816, 3.771, 11.928], [9.23, 7.217, 6.405], [2.833, 1.622, 11.762], [6.709, 8.191, 12.352], [4.535, 5.336, 10.282], [9.183, 4.373, 9.536], [-0.05, 1.433, 10.988], [4.172, 0.146, 9.447], [2.43, 7.34, 13.17], [8.215, 4.638, 12.131], [10.277, 5.823, 11.288], [0.977, 7.727, 12.532], [0.469, 7.27, 11.079], [7.96, 9.428, 8.685], [1.315, 0.988, 11.737], [9.295, 0.272, 10.815], [6.523, 4.466, 6.194], [3.907, 4.44, 6.057], [3.986, 0.092, 6.302], [8.722, 9.348, 10.186], [1.427, 7.761, 6.228], [8.323, 10.082, 7.259], [5.518, 4.594, 12.6], [3.261, 6.106, 12.483], [5.176, 6.732, 6.294], [1.083, 5.178, 8.88], [6.45, 5.825, 8.412], [5.37, 0.556, 8.441], [6.959, 1.32, 19.17], [1.951, 5.656, 19.687], [7.062, 4.241, 21.55], [7.556, 5.985, 17.748], [6.358, 9.04, 17.882], [8.647, 5.14, 19.772], [7.063, 8.022, 22.929], [0.068, 6.775, 21.347], [3.563, 4.247, 21.559], [5.314, 5.358, 21.833], [3.561, 8.025, 22.934], [5.026, 7.491, 17.826], [5.313, 0.114, 21.841], [0.063, 4.246, 21.559], [8.813, 1.476, 23.321], [5.847, 2.076, 15.086], [1.812, 1.481, 23.329], [3.563, 2.777, 22.953], [5.313, 1.478, 23.319], [9.023, 6.801, 18.759], [7.222, 3.236, 16.045], [2.853, 6.117, 17.224], [1.813, 9.173, 23.366], [1.813, 3.926, 23.372], [5.668, 4.394, 16.958], [0.068, 6.296, 17.655], [8.809, 3.921, 23.371], [0.066, 9.5, 21.549], [3.555, 1.528, 21.366], [0.543, 4.784, 13.603], [1.811, 6.731, 23.312], [3.65, 1.232, 17.816], [7.061, 1.523, 21.364], [3.243, 3.832, 17.794], [-0.26, 3.106, 17.935], [5.523, 2.82, 19.486], [5.183, 5.523, 19.724], [0.058, 2.148, 16.113], [8.85, 0.76, 19.634], [3.551, 6.776, 21.348], [6.78, 4.578, 18.999], [0.065, 8.023, 22.934], [5.315, 9.169, 23.361], [1.813, 0.119, 21.846], [7.063, 9.496, 21.542], [4.337, 9.625, 16.507], [1.044, 4.022, 16.069], [3.561, 9.5, 21.549], [2.423, 10.095, 17.888], [0.063, 2.776, 22.953], [3.53, 2.434, 19.36], [8.814, 6.726, 23.301], [0.17, 1.609, 19.267], [8.813, 5.357, 21.833], [1.812, 5.363, 21.838], [3.574, 6.772, 19.254], [1.626, 3.075, 19.564], [5.316, 3.923, 23.372], [6.716, 0.477, 17.304], [1.811, 0.445, 19.689], [5.311, 6.729, 23.299], [0.065, 1.528, 21.366], [7.063, 2.774, 22.949], [3.455, 3.914, 14.927], [8.064, 8.52, 18.697], [8.812, 9.166, 23.359], [1.268, 2.037, 14.541], [1.272, 4.571, 18.095], [8.814, 0.113, 21.842], [7.738, 4.858, 15.105], [7.061, 6.77, 21.345], [3.637, 7.799, 16.18], [2.225, 7.073, 14.719], [8.735, 2.123, 15.306], [1.822, 8.726, 16.565], [9.248, 5.59, 14.074], [7.496, 1.061, 14.018], [6.601, 6.243, 16.059], [7.61, 2.974, 18.014], [5.674, 10.303, 19.553], [0.662, 7.288, 16.012], [7.091, 8.222, 16.0], [1.709, 3.744, 14.342], [5.004, 0.92, 16.431], [2.89, 8.563, 19.008], [4.692, 2.898, 13.621], [5.847, 9.471, 12.927], [8.388, 9.895, 14.322], [3.998, 4.824, 16.417], [0.648, 0.704, 17.392]]}, "run_times": ["melt and quench of 2 cells with the learned potential PET-MAD, 64 runs (162 atoms): 1,965 to 5,062 s each on 4 vCPUs (AMD EPYC, Intel Xeon).", "r²SCAN relaxation, 128 runs (162 atoms): 95 to 1,274 s each on 16 vCPUs (AMD EPYC, Intel Xeon).", "HSE06 single point, 3 runs (162 atoms): 422 to 584 s each on 16 vCPUs (AMD EPYC)."]}